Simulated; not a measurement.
{"formula": "AcFeN3", "space_group": "C2/m", "property": "Bader charges", "method": {"name": "r²SCAN, with Bader's analysis of the density", "program": "our DFT code", "known_error": "In our tests on over 100 crystals, our DFT code's and VASP's mean charges of an element differed by 0.01 e in the median, and by about 0.3 e at most, in perchlorates, where our DFT code's match a calculation with all the electrons."}, "notes": ["Sites are numbered by element in the order of the structure's list, and are given only where an element's atoms differ by 0.05 e or more.", "A Bader charge is not an oxidation state: in a salt it's usually smaller, and in an alloy it also counts how the atoms share the space.", "Our own script averages the atoms' charges, and gives any maximum of the density on a bond between two like atoms of a non-metal or metalloid to those atoms.", "The values leave out spin–orbit coupling.", "The remaining notes are on the crystal's structure and ground state.", "r²SCAN can choose the wrong magnetic order, or give one to a crystal that really has none."], "caution": "The crystal's structure or ground state is in some doubt; see the notes after the results.", "structure": {"cell": {"a": 11.041, "b": 4.203, "c": 7.456, "beta": 99.78}, "sites": [["Fe", "4i", 0.0372, 0, 0.1523], ["Ac", "4i", 0.3234, 0, 0.2234], ["N", "4i", 0.1014, 0, 0.376], ["N", "4i", 0.128, 0, 0.9653], ["N", "4i", 0.1538, 0, 0.5306]], "relaxed_in": "r²SCAN", "starting_structure": "a calculated one from the Alexandria database"}, "values": {"mean_charges_e": {"Fe": 0.73, "Ac": 2.09, "N": -0.94}, "charges_of_unlike_sites_e": {"N1": -0.63, "N2": -1.62, "N3": -0.57}, "mean_basin_volumes_Å3": {"Fe": 15.5, "Ac": 25.0, "N": 14.9}}, "ground_state": {"method": "r²SCAN", "program": "our DFT code", "energy_above_hull_meV_per_atom": 163, "magnetic_order": "antiferromagnetic"}, "notes_on_the_results": {"notes": ["The remaining notes are on the crystal's structure and ground state.", "In its magnetic order, a distortion strains the crystal by up to 1.0% and shifts atoms by up to 0.03 Å, which is averaged out in the structure that is given.", "Without a U, the gap in r²SCAN of a compound with moments on an open d shell can be several times too narrow."]}, "run_times": {"this_property": ["Our DFT code, r²SCAN single point with Bader charges (20 atoms, 144 k-points, spin-polarised): 1.9 min on 16 vCPUs (Intel Xeon)."]}}